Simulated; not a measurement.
{"formula": "AgCu2PdCl8", "space_group": "P2/m", "property": "relaxed structure and formation energy", "method": {"name": "r²SCAN+U+rVV10 (U = 3 eV on Cu)", "program": "dft", "known_error": "On oxides, oxysalts and halides of mono- and divalent Cu in our tests, each left out of the fit of its elements' energies, it missed measured formation enthalpies by 0.02 eV per atom on average. Its competing phases and elements may have used any of our builds. Put on one zero, their energies agreed within 0.13 meV per atom in nine of ten, but about one magnetic run in fifty ended in another state."}, "notes": ["The hull is built from a list of measured and predicted phases of these elements, in the same method. Most of those were relaxed by a learned potential and then loosely by DFT, which in a few left the potential's cell as it was.", "The energies of the metals with a U, and of O₂, F₂ and Cl₂, each have a shift that is fitted to measured formation enthalpies.", "A label such as Cl1 counts that element's sites, in the structure's order.", "Our list of phases has no other structure of this formula, so none was compared.", "Its gap is called direct or indirect in the zone of the magnetic cell, which is twice as large as the crystal's primitive cell and folds its bands.", "r²SCAN+U+rVV10 can choose the wrong magnetic order, or give one to a crystal that really has none.", "Where Cu is beyond divalent, the gap and the moments can be false: r²SCAN with a U gave both to LaCuO₃, whose films are paramagnetic metals (Wang et al., arXiv:2504.07369, 2025)."], "caution": "Some of these results are doubtful; see the notes after them.", "structure": {"cell": {"a": 5.928, "b": 6.76, "c": 6.785, "beta": 88.96}, "sites": [["Ag", "1a", 0, 0, 0], ["Cu", "2l", 0.5, 0.2516, 0.5], ["Pd", "1b", 0, 0.5, 0], ["Cl", "2m", 0.2842, 0, 0.3746], ["Cl", "2n", 0.2828, 0.5, 0.3776], ["Cl", "4o", 0.2404, 0.2628, 0.8688]], "relaxed_in": "r²SCAN+U+rVV10 (U = 3 eV on Cu)", "before_relaxation": {"source": "a calculated one from the Alexandria database", "space_group": "P2/m", "cell": {"a": 6.89, "b": 6.851, "c": 6.991, "beta": 93.36}, "sites": [["Ag", "1a", 0, 0, 0], ["Cu", "2l", 0.5, 0.2504, 0.5], ["Pd", "1b", 0, 0.5, 0], ["Cl", "2m", 0.3367, 0, 0.3427], ["Cl", "2n", 0.3379, 0.5, 0.342], ["Cl", "4o", 0.1704, 0.267, 0.8366]]}}, "values": {"formation_energy_eV_per_atom": -0.632, "energy_above_hull_meV_per_atom": 48, "band_gap_eV": 0.08, "gap_is_direct": false, "least_direct_gap_eV": 0.11, "density_g_per_cm3": 3.82, "volume_Å3_per_atom": 22.66, "magnetic_order": "antiferromagnetic", "kind_of_order_is_decided_in_this_method": false, "net_moment_μB_per_formula_unit": 0.0, "dimensions_of_bonding": 1, "is_polar": false, "nearest_neighbours_Å": {"Cu–Cl": 2.28, "Pd–Cl": 2.31, "Ag–Cl": 2.44}, "neighbours": {"Ag": "6 Cl (4 at 2.44 and 2 at 3.07 Å) [AgCl₆ octahedron, uneven bonds, angles 86 to 94°]", "Cu": "6 Cl (2 at 2.28, 2 at 2.30 and 2 at 2.92 Å) [CuCl₆ octahedron, uneven bonds, angles 85 to 95°]", "Pd": "6 Cl (4 at 2.31 and 2 at 3.09 Å) [PdCl₄ square]", "Cl1": "2 Cu at 2.30 Å (95° apart) and 1 Ag at 3.07 Å", "Cl2": "2 Cu at 2.28 Å (95° apart) and 1 Pd at 3.09 Å", "Cl3": "1 Pd at 2.31 Å, 1 Ag at 2.44 Å (Pd–Cl–Ag 91°) and 1 Cu at 2.92 Å"}, "shortest_distances_of_other_pairs_Å": {"Cu–Cu": 3.36, "Ag–Pd": 3.38}, "lowest_mixture_of_other_formulas": [{"formula": "CuCl2", "space_group": "C2/m", "share_of_atoms": 0.5, "formation_energy_eV_per_atom": -0.754, "structure_is_from": "the Materials Project"}, {"formula": "Ag2PdCl6", "space_group": "Pnnm", "share_of_atoms": 0.375, "formation_energy_eV_per_atom": -0.595, "structure_is_from": "OQMD"}, {"formula": "PdCl2", "space_group": "P2_1/c", "share_of_atoms": 0.125, "formation_energy_eV_per_atom": -0.637, "structure_is_from": "the Materials Project"}], "energy_above_that_mixture_meV_per_atom": 48}, "notes_on_the_results": {"notes": ["DFT reaches this structure both by itself and after a learned potential has taken the relaxation's first steps. No distortion of lower symmetry was looked for, except any that an order of spins or orbitals brings, so the crystal may be unstable against one.", "The crystal's relaxation moved far from the starting structure.", "Through its 6 Cl, Ag shares edges with 2 Pd, and corners with 8 Cu. Through its 6 Cl, Cu shares edges with 2 Cu, and corners with 4 Ag and 4 Pd. Through its 6 Cl, Pd shares edges with 2 Ag, and corners with 8 Cu.", "The strongest bonds, judged by their lengths, form chains, and the shortest contact between those is Cu–Cl at 2.92 Å.", "The formation energy is relative to fcc Ag, Cu's fitted energy, fcc Pd (ferromagnetic in r²SCAN+rVV10, unlike the real metal; the moments lower that metal by about 10 meV per Pd atom) and Cl₂'s fitted energy.", "The magnetic order is undecided, since the lowest states are too close to rank with confidence.", "Occupations of the d shells' natural orbitals, out of 1 for each spin, with U = 3 eV on Cu: Cu, majority 1.00 × 3, 0.99 × 2 and minority 1.00 × 3, 0.99, 0.50.", "The electrons with a U may settle in several states, and this is the lowest that a search found in this cell.", "The crystal has moments on Ag, which has no U, and in our tests on such compounds so narrow a gap in r²SCAN+U+rVV10 was typically a seventh of HSE06's."]}, "run_times": {"relaxation_and_ground_state": ["The learned potential PET-MAD, first guess at the structure, which DFT may not use (12 atoms): 13 s on 4 vCPUs (AMD EPYC).", "r²SCAN+U+rVV10 single point, 5 runs (12 atoms): from 18 s (72 k-points, light settings) to 30 s (36 k-points, spin-polarised) on 4 vCPUs (Intel Xeon), summing to 2.0 min.", "r²SCAN+U+rVV10 single point, 26 runs (spin-polarised, light settings): from 7 s (12 atoms, 54 k-points) to 65 s (24 atoms, 48 k-points) on 16 vCPUs (Intel Xeon), summing to 8.5 min.", "r²SCAN+U+rVV10 search for the lowest filling of the orbitals, 3 runs (spin-polarised, light settings): from 39 s (12 atoms, 8 k-points) to 68 s (24 atoms, 6 k-points) on 4 vCPUs (Intel Xeon), summing to 2.6 min.", "r²SCAN+U+rVV10 relaxation, 10 runs (spin-polarised): from 10 s (12 atoms, 54 k-points, 2 steps) to 3.0 min (24 atoms, 80 k-points, 8 steps) on 16 vCPUs (Intel Xeon), summing to 14 min.", "r²SCAN+U+rVV10 single point with band energies, 3 runs (24 atoms, 168 k-points, spin-polarised): from 92 s (bands at 10 k-points) to 4.3 min (bands at 127 k-points) on 16 vCPUs (Intel Xeon), summing to 8.4 min.", "Together these used 8.6 vCPU-hours."]}}